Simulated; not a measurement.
{"material": "amorphous Hf₆₂Si₃₈ oxynitride with 37% N", "nominal_atomic_percent": {"Hf": 23.07, "N": 23.23, "O": 39.56, "Si": 14.14}, "how_its_cells_were_made": "The learned potential PET-MAD-S 1.6 cooled 6 melts of about 100 atoms (starting temperature 4200 to 4500 K) at 93 to 98 K/ps, with its pressure corrected to DFT's, to 45% of their starting temperature, and then to 300 K in a few ps. VASP, in r²SCAN+rVV10 without spin, then relaxed each glass's atoms and volume at 0 K. Springs kept the hot anions from pairing. So fast a quench leaves more disorder than a real glass has, and the composition may really crystallise or unmix.", "cells": 6, "density": {"method": "The volume that VASP's r²SCAN+rVV10 gave after the learned potential's quench.", "known_error": "It was 4% from the measured density (root mean square) in 45 oxide glasses and dense films.", "g_per_cm3": 7.31}, "thermal_conductivity": {"method": "Calculated by the harmonic theory of Allen and Feldman, in r²SCAN+rVV10 without spin, by our plane-wave PAW DFT code. That relaxed each cell's atoms again at its volume, to 0.003 eV/Å, and found its force constants by perturbation theory, at 500 eV and Γ. They were interpolated to 4×4×4 wavevectors, with the long-ranged forces of the Born charges. A mode's diffusivity sums its couplings to the others by the heat flux, and we gave that sum's delta function a Gaussian's standard deviation of 1.3 to 1.4 meV, which is four spacings of the lower half of the modes. The modes have Bose–Einstein statistics, and the structure is frozen at every temperature. Anharmonicity, the long free paths of sound waves, any electrons' heat and a film's interfaces are left out.", "known_error": "It usually reads low, and it failed its check on films. For about 55 bulk oxide glasses at room temperature, it gave a median 0.8 of the measured value, and 0.65 to 1.1 for eight in ten. About a quarter of those were measured as diffusivities, which we multiplied by our own heat capacities. For 19 oxide and nitride films the median was 0.8 too, but that range was 0.5 to 1.6, and it predicted the changes between one laboratory's films no better than assuming none. In–Zn and In–Ga–Zn oxides read 0.45 to 0.75, and no oxide of Hf or Zr could be checked. Other temperatures are nearly unchecked, and the cold values can be much lower still, as Si₃N₄'s was at 100 K.", "numerical_tests": "In tests on three to fourteen oxide cells each, other k-points, a higher cutoff or HSE06 moved the value at 300 K by under 2%. Twice the atoms moved Al₂O₃'s by 2%, and SiO₂'s by −1 ± 8%. VASP's force constants, with our own sum, agreed within 3% in two cells.", "at_300_k_w_per_m_k": 0.676, "its_standard_error_over_the_cells": 0.01, "by_cell_at_300_k_w_per_m_k": {"1": 0.709, "2": 0.678, "3": 0.678, "4": 0.709, "5": 0.631, "6": 0.65}, "thermal_diffusivity_at_300_k_mm2_per_s": 0.296, "by_temperature_w_per_m_k": {"100 K": 0.329, "150 K": 0.451, "200 K": 0.547, "250 K": 0.62, "300 K": 0.676, "400 K": 0.751, "500 K": 0.796, "600 K": 0.825}}, "minimum_thermal_conductivity": {"method": "Cahill and Pohl's formula, for comparison, with the speeds of sound from Voigt's averages of VASP's r²SCAN+rVV10 elastic constants. For those a learned potential proposed how the ions follow a strain.", "known_error": "For about 75 oxides and nitrides, the value at 300 K was a median 1.0 times the measured one, and 0.7 to 1.6 for eight in ten. Such cells' Young's moduli average about a fifth under the measured ones, so the speeds are probably a tenth low.", "longitudinal_and_transverse_speeds_km_per_s": [5.13, 2.75], "at_300_k_w_per_m_k": 0.98, "at_high_temperature_w_per_m_k": 1.1}, "thermodynamics": {"method": "Our harmonic sums over the same r²SCAN+rVV10 modes of our DFT code, at constant volume.", "known_error": "They weren't checked against measurements. They leave out anharmonicity, expansion, the glass transition and the configurational entropy.", "heat_capacity_j_per_g_k": {"100 K": 0.124, "150 K": 0.186, "200 K": 0.238, "250 K": 0.279, "300 K": 0.312, "400 K": 0.358, "500 K": 0.386, "600 K": 0.404}, "vibrational_entropy_at_300_k_j_per_k_and_mole_of_atoms": 17.6, "zero_point_energy_mev_per_atom": 82.6}, "vibrations": {"method": "Our sums over the same harmonic r²SCAN+rVV10 modes and Allen–Feldman diffusivities of our DFT code, with the cells pooled. A participation ratio is 1 where all atoms share a mode's energy equally.", "known_error": "They weren't checked against measurements. In four cells of various glasses, VASP's wavenumbers agreed within about 5 cm⁻¹ (root mean square). So small a cell describes the lowest band poorly, and overstates a localised mode's participation ratio.", "columns": ["per cent of the modes", "their mean diffusivity in mm²/s", "per cent of the conductivity at 300 K", "their mean participation ratio at Γ", "per cent of the infrared intensity at Γ, by the Born charges of every cell"], "by_wavenumber_per_cm": {"0 to 100": [8.4, 0.539, 22.2, 0.19, 0.7], "100 to 200": [16.5, 0.307, 24.0, 0.24, 3.4], "200 to 300": [12.4, 0.26, 14.1, 0.35, 9.3], "300 to 400": [12.6, 0.266, 13.1, 0.35, 10.8], "400 to 500": [11.9, 0.25, 10.2, 0.32, 13.2], "500 to 600": [10.5, 0.244, 7.3, 0.29, 13.8], "600 to 700": [7.1, 0.249, 4.1, 0.24, 10.9], "700 to 800": [5.4, 0.196, 2.0, 0.16, 9.3], "800 to 900": [6.0, 0.182, 1.6, 0.14, 11.4], "900 to 1000": [5.5, 0.168, 1.0, 0.12, 9.9], "1000 to 1100": [2.8, 0.174, 0.4, 0.07, 5.6], "1100 to 1200": [0.8, 0.058, 0.0, 0.03, 1.5]}}, "dielectric_response": {"method": "Perturbation theory in r²SCAN+rVV10 by our DFT code, on a shifted 2×2×2 mesh, with the ions' part from the harmonic modes at Γ. One soft mode can dominate that part in a cell, so these are medians over every cell.", "known_error": "These weren't themselves checked against measurements. In 356 oxide cells both constants were a median 2% above those of a method in VASP, whose static constant erred by about 25% against measured oxides. That one was 1.6 to 1.8 times too high for five of nine films with much La or Zr, and only 0.4 to 0.6 of the four highest measured constants, those of Nb₂O₅, SrTa₂O₆, LaLuO₃ and a bismuth borate.", "electronic_dielectric_constant": 4.44, "static_dielectric_constant": 16.0, "mean_born_charges_e": {"Hf": 4.72, "N": -2.8, "O": -2.35, "Si": 3.44}}, "run_times": ["r²SCAN+rVV10 relaxation, perturbation theory with a field and Allen–Feldman sums in our DFT code, 6 runs (97 to 102 atoms): 642 to 796 s each on 16 vCPUs (AMD EPYC)."]}